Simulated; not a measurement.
{"formula": "Ca2PtGe2", "space_group": "C2/m", "property": "plasma frequency and Fermi velocity", "method": {"name": "r²SCAN", "program": "The DFT code and BoltzTraP2 26.3.1", "known_error": "In our tests on 28 metals, its plasma frequencies missed the measured ones by 13% in the median and were mostly too high, most of all in the magnets Fe and FeSn, at 1.7 and 2.6 times the measured."}, "notes": ["BoltzTraP2 interpolated the bands from 263 irreducible k-points. The sums over the Fermi surface are at 300 K, without spin–orbit coupling. The plasma frequency is Drude's, unscreened. All electrons are taken to have one mean free path λ, which isn't calculated. Correlations that make electrons heavier are left out."], "values": {"plasma_frequency_eV": 3.38, "rms_fermi_velocity_1e5_m_per_s": 5.41, "resistivity_times_mean_free_path_1e-16_ohm_m2": 24.8, "lowest_plasma_frequency_eV": 1.94, "highest_plasma_frequency_eV": 4.59, "resistivity_times_mean_free_path_along_best_axis_1e-16_ohm_m2": 14.0, "resistivity_times_mean_free_path_along_worst_axis_1e-16_ohm_m2": 64.3}, "structure": {"cell": {"a": 10.68, "b": 4.372, "c": 10.532, "beta": 118.15}, "sites": [["Ca", "4i", 0.0075, 0, 0.3272], ["Ca", "4i", 0.189, 0, 0.1112], ["Pt", "4i", 0.2725, 0, 0.6549], ["Ge", "4i", 0.3525, 0, 0.4447], ["Ge", "4i", 0.4848, 0, 0.1138]], "relaxed_in": "r²SCAN", "starting_structure": "a calculated one from the Open Quantum Materials Database"}, "ground_state": {"method": "r²SCAN", "program": "dft", "energy_above_hull_meV_per_atom": 1, "magnetic_order": "none"}, "notes_on_the_results": {"notes": ["The plasma frequency is 4.59 eV along b, 3.08 at 14° from the normal to the bc plane and 1.94 at 14° from c, with a root mean square of 3.38. On their own k-mesh, these sums have 0.33 states per eV and atom at the Fermi level.", "The resistivity times λ is 14.0 × 10⁻¹⁶ Ω m² along b, 29.7 at 14° from the normal to the bc plane and 64.3 at 14° from c, with a harmonic mean of 24.8."]}, "run_times": {"this_property": ["r²SCAN single point with band energies, 3 runs (10 atoms, 240 k-points): from 14 s (bands at 128 k-points) to 23 s (bands at 320 k-points) on 16 vCPUs (AMD EPYC), summing to 56 s.", "BoltzTraP2, band interpolation and Boltzmann transport, 2 runs (10 atoms, 5 bands): 4 s (128 irreducible k-points) and 4 s (263 irreducible k-points) on 4 vCPUs (Intel Xeon).", "Together these used 15 vCPU-minutes."]}}